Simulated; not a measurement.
{"formula": "BaSeO4", "space_group": "P2_1/c", "property": "lattice thermal conductivity", "of": {"temperature_K": 300}, "method": {"name": "the phonons' Boltzmann equation with three-phonon, four-phonon and isotope scattering, and wave-like tunnelling between branches, on forces from r²SCAN", "program": "The DFT code, and phono3py 4.13, with our own scripts for the force constants, the four-phonon rates and the isotopes' scattering", "known_error": "In our test of r²SCAN near 300 K on 44 crystals that are bonded in three dimensions, it lay typically 13% above single crystals' measured values and 50% above polycrystals', and one in ten was off by a factor of 2. Our first tests had four-phonon rates from the quartic constants alone. With this record's method, on r²SCAN's or r²SCAN+rVV10's forces from the DFT code, 68 crystals' conductivities near 300 K lay a median of 12% above their measured values, and missed them by a factor of 1.3 on average. Most of those have no molecular ion."}, "notes": ["The crystal is taken as perfectly ordered, and any mixing of its elements on one kind of site, as in a solid solution, would usually lower the conductivity, and greatly if their masses differ widely.", "The conductivity is a mean over directions, for the perfect lattice as it is at 0 K, whether or not that survives to this temperature.", "The force constants were fitted to the forces in 70 randomly displaced supercells, with Born charges found by perturbation theory with r²SCAN.", "The strongest bonds set the cubic forces' share, which says little of a loosely held atom.", "The carriers' medians are weighted by the heat that each mode carries, and that of the free path needn't be the product of the other two. These medians follow whichever modes still carry the heat, so more scattering can raise them.", "Branches are counted from the lowest at each wavevector.", "The phonons' mesh has 245 wavevectors, and a listed mode's share of the heat is that of all its equivalent wavevectors together. The modes nearest Γ also stand for the longer waves that the mesh misses, so their shares, and those of the lowest frequencies, depend on the mesh.", "Tunnelling between branches is in the conductivity, and is left out of the shares of the heat and of the medians.", "An element's sites are numbered in the order in which the structure lists them.", "Wavevectors q are in the reciprocal axes of the conventional cell.", "The remaining notes are on the crystal's structure and ground state.", "The gap in r²SCAN is typically 20 to 30% too narrow, by our tests."], "structure": {"cell": {"a": 7.165, "b": 7.687, "c": 9.114, "beta": 127.55}, "sites": [["Ba", "4e", 0.1774, 0.1618, 0.2809], ["Se", "4e", 0.3027, 0.6693, 0.1897], ["O", "4e", 0.1149, 0.6672, 0.6192], ["O", "4e", 0.2013, 0.5109, 0.2441], ["O", "4e", 0.3119, 0.6197, 0.018], ["O", "4e", 0.4272, 0.2225, 0.1359]], "relaxed_in": "r²SCAN", "starting_structure": "a calculated one from the Alexandria database"}, "values": {"conductivity_W_per_m_K": 1.5, "conductivity_by_axis_W_per_m_K": {"a": 1.8, "b": 1.3, "c": 1.6}, "principal_conductivities_W_per_m_K": [1.2, 1.3, 1.9], "isotopically_pure_conductivity_W_per_m_K": 1.5, "conductivity_in_100_nm_grains_W_per_m_K": 1.3, "conductivity_by_axis_within_one_100_nm_grain_W_per_m_K": {"a": 1.6, "b": 1.1, "c": 1.4}, "frequency_below_which_heat_is_carried_in_100_nm_grains_cm-1": {"50%": 52, "90%": 396}, "percent_of_heat_by_the_lowest_three_branches_in_100_nm_grains": 55, "lattice_thermal_diffusivity_mm2_per_s": 0.78, "isochoric_heat_capacity_MJ_per_m3_K": 1.89, "heat_carriers": {"median_free_path_nm": 8.9, "median_speed_km_per_s": 1.8, "median_lifetime_ps": 4.0, "percent_of_heat_capacity_that_carries_half_the_heat": 1.4}, "frequency_below_which_heat_is_carried_cm-1": {"50%": 44, "90%": 374}, "percent_of_heat_by_frequency_cm-1": {"0 to 50": 56, "50 to 100": 25, "100 to 150": 6, "150 to 200": 2, "200 to 250": 0, "250 to 300": 0, "300 to 350": 0, "350 to 400": 3, "400 to 450": 5, "over 450": 3}, "percent_of_heat_by_branch": {"1": 24, "2": 19, "3": 17, "4": 5, "5": 3, "6": 2, "7 to 72": 29}, "modes_that_carry_the_most_heat": [{"branch": 3, "at": "q = (1/7, 0, −1/5)", "equivalent_wavevectors": 2, "frequency_cm-1": 35, "speed_km_per_s": 4.4, "lifetime_ps": 9.2, "percent_of_heat": 2.4}, {"branch": 3, "at": "q = (1/7, 1/7, 0)", "equivalent_wavevectors": 4, "frequency_cm-1": 40, "speed_km_per_s": 3.8, "lifetime_ps": 7.4, "percent_of_heat": 2.4}, {"branch": 3, "at": "q = (1/7, 1/7, −1/5)", "equivalent_wavevectors": 4, "frequency_cm-1": 42, "speed_km_per_s": 3.9, "lifetime_ps": 7.2, "percent_of_heat": 2.4}, {"branch": 1, "at": "q = (0, 1/7, 0)", "equivalent_wavevectors": 2, "frequency_cm-1": 12, "speed_km_per_s": 1.9, "lifetime_ps": 65, "percent_of_heat": 2.2}, {"branch": 1, "at": "q = (1/7, 1/7, −1/5)", "equivalent_wavevectors": 4, "frequency_cm-1": 23, "speed_km_per_s": 2.5, "lifetime_ps": 16, "percent_of_heat": 2.2}, {"branch": 3, "at": "q = (0, 1/7, 0)", "equivalent_wavevectors": 2, "frequency_cm-1": 28, "speed_km_per_s": 4.4, "lifetime_ps": 11, "percent_of_heat": 2.1}, {"branch": 1, "at": "q = (1/7, 0, −1/5)", "equivalent_wavevectors": 2, "frequency_cm-1": 18, "speed_km_per_s": 2.2, "lifetime_ps": 32, "percent_of_heat": 2.1}, {"branch": 3, "at": "q = (1/7, 0, 0)", "equivalent_wavevectors": 2, "frequency_cm-1": 34, "speed_km_per_s": 4.3, "lifetime_ps": 7.3, "percent_of_heat": 1.9}], "heat_capacity_weighted_anharmonic_linewidth_percent_of_frequency": 2.8, "cubic_forces_at_classical_thermal_displacements_percent_of_harmonic": 16, "four_phonon_percent_of_heat_carrying_phonons_scattering": 11, "tunnelling_percent_of_conductivity": 17}, "ground_state": {"method": "r²SCAN", "program": "dft", "energy_above_hull_meV_per_atom": 6, "magnetic_order": "none"}, "notes_on_the_results": {"notes": ["The isotopes' scattering is by Tamura's formula, with each atom's density of modes from our own sum over 13,888 wavevectors, in place of phono3py's widths.", "The four-phonon rates are our own sum of the golden rule. Beside the quartic constants, their amplitude has the cubic ones in second order, which cancel much of the quartic term where stiff bonds swing.", "Resonances, which the three-phonon rates already count, are subtracted from the four-phonon ones, and a rate that then falls below zero is set to zero.", "The direction of the lowest principal value lies 12° from the normal to a and b.", "The conductivity would be 11% higher without four-phonon scattering, and unchanged in the relaxation-time approximation.", "Our own correction for the longest sound waves, which phono3py's mesh samples poorly, gives 12% of the conductivity.", "The grains' walls are taken to scatter every phonon. The conductivity in grains includes 0.26 W/(m K) of tunnelling, which was calculated again with the walls' scattering added to the modes' widths. The values by axis within one grain include tunnelling.", "Tunnelling isn't calculated again for the mean values without four-phonon scattering and with one isotope of each element, but is held at 0.25 W/(m K).", "By the fitted force constants, the lowest optical mode at Γ is 53 cm⁻¹, with 41% of its kinetic energy on Ba, 30% on Se and 29% on O (14% on O4); and the lowest mode of the waves that double the cell, at q = (0, 0, 1/2), is 38 cm⁻¹, moving the atoms mostly along a, with 54% of its kinetic energy on Ba, 23% on O and 23% on Se. Under 40 cm⁻¹ the fit can be off by tens of cm⁻¹, and can hide a weak instability. A mode can be low because its atoms are heavy, so these shares needn't show which atom is held most loosely.", "A separate calculation of its harmonic spectrum, by frozen waves, found no imaginary mode at its own wavevectors.", "The remaining notes are on the crystal's structure and ground state.", "The crystal lies 6 meV per atom above another structure of this formula, a measured one (COD 8102886) in space group Pnma."]}, "run_times": {"this_property": ["Drawing of randomly displaced supercells: 3 s on 4 vCPUs (Intel Xeon).", "r²SCAN single point, 74 runs: from 5 s (96 atoms, 2 k-points) to 34 s (120 atoms, 2×2×2 k-mesh) on 16 vCPUs (AMD EPYC), summing to 16 min.", "r²SCAN DFPT permittivity and Born charges with their ground state (24 atoms, 24 k-points, further k-points of its own for the field's response): 21 s on 16 vCPUs (AMD EPYC).", "phono3py and our own script, phonon Boltzmann transport with three-phonon scattering and randomly sampled four-phonon processes, after a fit of force constants to given forces (24 atoms, 245 three-phonon q-points): 12 min on 16 vCPUs (AMD EPYC).", "Together these used 7.6 vCPU-hours."]}}